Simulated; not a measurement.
{"formula": "MnNbVSe4", "space_group": "Cm", "property": "surface energy and work function", "of": {"face": "(2 0 -1)", "terminations": ["Se, with Se at 0.36 Å and V at 0.45 Å beneath it as cut", "Se, with Se at 0.44 Å and Nb at 0.55 Å beneath it as cut"]}, "method": {"name": "r²SCAN on a slab", "program": "dft", "known_error": "In our r²SCAN tests on four faces of Fe and Ni, work functions were 0.25 to 1.0 eV too low, and Fe's mean surface energy matched measurement; other magnets' are untested."}, "notes": ["The slab was started in the crystal's magnetic order, and no other was tried at the face.", "The surface stress is rough: in our test on one face of a metal, it went from 0.8 to 1.9 N/m with the mesh and the thickness.", "The moments are sizes, for each element's outermost atoms, however deep those lie. Each is within a sphere whose radius is about 0.4 of its atom's shortest bond, so a change in that bond at the face changes the value by that alone.", "The cut breaks 3.9 Nb–Se (2.78 Å) and 3.9 V–Se (2.69 Å) bonds per nm², for the two new faces together.", "The slab's two sides differ, so its energy and stress are their means, and any pair of numbers is in the order of the terminations.", "The slab is bare and stoichiometric. A learned potential (PET-OMat) chose its cut and starting positions, from which r²SCAN relaxed it, with its middle held. A reconstruction may have been missed, and no other thickness was tried.", "The remaining notes are on the crystal's structure and ground state.", "r²SCAN can give a metal moments that are too large, or that the real one lacks, and can choose the wrong order."], "caution": "Some of these results are doubtful; see the notes after them.", "values": {"mean_surface_energy_J_per_m2": 0.32, "work_function_eV": [4.99, 4.47], "mean_tensile_surface_stress_averaged_over_directions_N_per_m": 1.0, "outer_atoms_move_out_from_slab_middle_A": [{"Se": 0.09}, {"Se": 0.12}], "moment_within_spheres_of_topmost_atoms_μB": [{"V": 1.81, "Mn": 4.25, "Nb": 0.49}, {"V": 2.12, "Mn": 4.26, "Nb": 0.29}], "their_moment_within_spheres_in_the_crystal_μB": [{"V": 2.03, "Mn": 4.21, "Nb": 0.34}, {"V": 2.03, "Mn": 4.21, "Nb": 0.34}]}, "structure": {"cell": {"a": 13.797, "b": 3.603, "c": 6.369, "beta": 115.56}, "sites": [["Mn", "2a", 0, 0, 0], ["Nb", "2a", 0.2528, 0, 0.2898], ["V", "2a", 0.7463, 0, 0.698], ["Se", "2a", 0.115, 0, 0.4513], ["Se", "2a", 0.3617, 0, 0.0097], ["Se", "2a", 0.6379, 0, 0.9614], ["Se", "2a", 0.8871, 0, 0.5385]], "relaxed_in": "r²SCAN", "starting_structure": "a calculated one from the Open Quantum Materials Database", "slab": {"atoms": 28, "thickness_A": 11.2, "surface_cell": {"a": 7.21, "b": 7.3, "gamma": 76.1}}}, "ground_state": {"method": "r²SCAN", "program": "dft", "energy_above_hull_meV_per_atom": 73, "magnetic_order": "antiferromagnetic"}, "notes_on_the_results": {"notes": ["The atoms of so soft a crystal can stay where the learned potential left them, with forces under the limit, so the outer atoms' moves are unsure.", "The remaining notes are on the crystal's structure and ground state.", "In its magnetic order, a distortion strains the crystal by up to 0.3% and shifts atoms by up to 0.02 Å, which is averaged out in the structure that is given.", "The ground state's bands, in r²SCAN, touch or overlap only slightly, and that functional can close a real gap."]}, "run_times": {"this_property": ["The learned potential PET-OMat, first guess at the structure, which DFT may not use (14 atoms): 10 s on 4 vCPUs (Intel Xeon).", "The learned potential PET-OMat, screening and relaxations of candidate slabs, 3 runs (at most 96 atoms): from 59 s (1 face) to 3.0 min (15 faces) on 16 vCPUs (Intel Xeon), summing to 5.0 min.", "r²SCAN relaxation in a fixed cell, 3 runs (28 atoms, spin-polarised, cell with vacuum): from 61 s (25 k-points, 7 steps) to 2.7 min (25 k-points, 9 steps) on 16 vCPUs (AMD EPYC), summing to 6.0 min.", "r²SCAN single point, 6 runs (spin-polarised): from 97 s to 3.0 min (both of those: 28 atoms, 64 k-points, cell with vacuum) on 16 vCPUs, summing to 13 min.", "Together these used 6.4 vCPU-hours.", "These runs were for 3 cuts of its faces together."]}}